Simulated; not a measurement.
{"formula": "AgIn3Sb2Te2", "space_group": "P-4m2", "property": "surface energy and work function", "of": {"face": "(0 0 1)", "termination": "half a plane of Ag, with Te at 1.56 Å beneath it as cut"}, "method": {"name": "r²SCAN+rVV10 on a slab", "program": "dft", "known_error": "In our r²SCAN tests, work functions were 0.2 eV too low on average and up to 0.7 (37 faces of 16 crystals), and five elements' mean surface energies within 21% of measurement; compounds' are untested."}, "notes": ["The surface stress is rough: in our test on one face of a metal, it went from 0.8 to 1.9 N/m with the mesh and the thickness.", "The cut leaves half of one plane on each side, and a face that ends in a whole plane can have very different values.", "The cut breaks 9.5 Ag–Te (2.77 Å) bonds per nm², for the two new faces together.", "The slab is bare and stoichiometric. A learned potential (PET-OMat) chose its cut and starting positions, from which r²SCAN+rVV10 relaxed it. A reconstruction may have been missed, and no other thickness was tried.", "The values leave out spin–orbit coupling.", "The remaining notes are on the crystal's structure and ground state.", "r²SCAN+rVV10 puts Cu's and Ag's filled d levels too high, so such a compound's gap is typically 0.6 to 1.1 eV too narrow, and can close."], "caution": "Some of these results are doubtful; see the notes after them.", "values": {"surface_energy_J_per_m2": 0.29, "work_function_eV": null, "tensile_surface_stress_averaged_over_directions_N_per_m": 0.3, "outer_atoms_move_out_from_slab_middle_A": {"Ag": -1.41}}, "structure": {"cell": {"a": 4.579, "c": 13.006}, "sites": [["Ag", "1a", 0, 0, 0], ["In", "1d", 0, 0, 0.5], ["In", "2f", 0.5, 0.5, 0.2484], ["Sb", "2g", 0, 0.5, 0.3739], ["Te", "2g", 0, 0.5, 0.88]], "relaxed_in": "r²SCAN+rVV10", "starting_structure": "a calculated one, made by putting other elements into a structure from the Materials Project or the Crystallography Open Database and relaxing it with the learned potential PET-OMat", "slab": {"atoms": 16, "thickness_A": 13.0, "surface_cell": {"a": 6.47, "b": 6.47, "gamma": 90.0}}}, "ground_state": {"method": "r²SCAN+rVV10", "program": "dft", "energy_above_hull_meV_per_atom": 12, "magnetic_order": "none"}, "notes_on_the_results": {"notes": ["The crystal has next to no gap, but the slab has one of 1.09 eV, and its Fermi level is taken at the middle of that. So its levels are unreliable, and aren't given as values.", "Relaxing moves Ag atoms by up to 1.4 Å, so the values are of a face that has rearranged, and may no longer end as it was cut.", "The atoms of so soft a crystal can stay where the learned potential left them, with forces under the limit, so the outer atoms' moves are unsure."]}, "run_times": {"this_property": ["The learned potential PET-OMat, first guess at the structure, which DFT may not use (8 atoms): 12 s on 4 vCPUs (AMD EPYC).", "The learned potential PET-OMat, screening and relaxations of candidate slabs, 3 runs (at most 112 atoms): from 30 s (1 face) to 3.8 min (14 faces) on 16 vCPUs (AMD EPYC), summing to 5.7 min.", "r²SCAN+rVV10 relaxation in a fixed cell (16 atoms, 36 k-points, cell with vacuum, 4 steps): 63 s on 4 vCPUs (Intel Xeon 6975P-C).", "r²SCAN+rVV10 relaxation in a fixed cell, 3 runs (24 atoms, 24 k-points, cell with vacuum): from 75 s (5 steps) to 2.5 min (10 steps) on 16 vCPUs (AMD EPYC), summing to 5.8 min.", "r²SCAN+rVV10 single point, 2 runs (16 atoms): 37 s (81 k-points, cell with vacuum) and 53 s (405 k-points) on 4 vCPUs (Intel Xeon 6975P-C).", "r²SCAN+rVV10 single point, 5 runs: from 29 s (8 atoms, 900 k-points) to 97 s (24 atoms, 48 k-points, cell with vacuum) on 16 vCPUs (AMD EPYC), summing to 5.2 min.", "r²SCAN+rVV10 single point with band energies (16 atoms, 81 k-points, bands at 10 k-points, cell with vacuum): 45 s on 4 vCPUs (Intel Xeon 6975P-C).", "Together these used 4.7 vCPU-hours.", "These runs were for 4 cuts of its faces together."]}}